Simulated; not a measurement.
{"material": "amorphous Y₅₀Ta₃₄Al₁₆ oxide", "family": "amorphous high-κ oxides", "design": {"base": "Y", "second": "Ta", "second_percent": 34, "third": "Al", "third_percent": 16, "fourth": null, "fourth_percent": 0, "nitrogen": 0}, "nominal_atomic_percent": {"Al": 5.63, "O": 64.79, "Ta": 11.97, "Y": 17.61}, "method": "One cell of this glass, which learned potentials quenched from the melt and DFT then relaxed. One cell's values scatter about the glass's. Springs kept the hot anions from pairing. So fast a quench leaves more disorder than a real glass has, and the composition may really crystallise or unmix. VASP then calculated the cells in r²SCAN+rVV10 at one k-point, without spin. A cell counts as relaxed if no force is over 0.15 eV/Å. A learned potential proposes how the ions follow a strain or a field, and directions in which it slides are pinned. That can leave one cell's modulus a fifth too high. The moduli are Voigt's averages, an upper bound. Neighbours are counted within 1.32 times the cation's usual distance to its three nearest anions, and their means are over the cations. The mean bond length averages each kind of bond's median. The formation energy is from the elements' crystals and molecules, whose runs had their own cutoff and k-meshes, with no correction. The electrons' responses are plain r²SCAN's. The spectrum is of independent electrons on a finer mesh, with the empty bands raised by HSE06's shift. Tauc's line is fitted where α is 30,000 to 200,000 per cm, and no gap is given where it ends well below the cells' lowest transitions. The index is at 633 nm, from ε∞ in a finite field, with that spectrum's dispersion.", "check_against_measurements": {"summary": "Against measurements on dense films and bulk glasses of oxides and oxynitrides, this method's mean error, and its root-mean-square error in a change, were: density 1% low and 5% (45 cases); Young's modulus 18% low and 21% (29 cases); index 1% high and 3% (34 cases); dielectric constant κ 3% low and 37% (76 cases); Tauc gap 13% low and 23% (31 cases, and 1 with no value). Over amorphous materials of all sorts, they were 1% high and 2% for 50 bond lengths, and 1% high and 13% for 53 coordination numbers. No formation energy or thermal conductivity was compared.", "properties": {"density": {"bar": "met", "least_change_taken_as_resolved": "12%"}, "Young's modulus": {"bar": "missed, with an error in a change of 21% (23% among films), against a bar of 11% and 64% for predicting no change", "least_change_taken_as_resolved": "26%"}, "refractive index": {"bar": "missed, with an error in a change of 4.1% among films, against a bar of 3.5% and 19% for predicting no change", "least_change_taken_as_resolved": "7%"}, "dielectric constant κ": {"bar": "missed, with an error in a change of 37% (45% among films), against a bar of 15% and 90% for predicting no change", "least_change_taken_as_resolved": "57%"}, "Tauc gap": {"bar": "missed, with an error in a change of 23%, against a bar of 9% and 39% for predicting no change", "least_change_taken_as_resolved": "26%"}, "mean bond length": {"bar": "missed, with an error in a change of 2.7% among films, against a bar of 2% and 22% for predicting no change", "least_change_taken_as_resolved": "4%"}, "mean coordination number": {"bar": "missed, with an error in a change of 13% (15% among films), against a bar of 10% and 69% for predicting no change", "least_change_taken_as_resolved": "17%"}}}, "atoms_in_the_cell": {"Al": 6, "O": 66, "Ta": 12, "Y": 18}, "density_g_per_cm3": 6.256, "youngs_modulus_gpa": 121.062, "mean_coordination": 6.028, "mean_bond_length_angstrom": 2.14, "formation_energy_ev_per_atom": -3.498, "static_dielectric_constant": 18.773, "refractive_index": 2.015, "tauc_gap_ev": 4.987, "bulk_modulus_gpa": 107.593, "shear_modulus_gpa": 46.12, "electronic_dielectric_constant": 3.93, "hse06_gap_between_levels_at_gamma_ev": 4.398, "failures": [], "structure_from_the_learned_potential": {"cubic_cell_side_angstrom": 11.003, "positions_angstrom": {"Al": [[10.339, 4.812, 10.807], [8.536, 1.175, 3.632], [9.309, 7.051, 4.712], [2.527, 3.747, 5.075], [4.091, 7.295, 2.919], [10.679, 7.991, 10.564]], "O": [[6.586, 4.725, 7.029], [3.24, 2.539, 8.809], [5.811, 2.235, 6.538], [7.931, 1.643, 5.207], [10.443, 9.458, 0.558], [4.359, 0.569, 4.207], [0.585, 3.526, 0.192], [0.951, 8.36, 6.003], [9.215, 4.702, 1.171], [0.112, 10.788, 6.444], [3.112, 2.281, 5.899], [1.948, 9.819, 0.894], [7.512, 0.797, 2.301], [10.069, 6.442, 6.181], [6.965, 5.994, 9.892], [1.11, 1.303, 2.194], [10.236, 8.104, 3.517], [4.314, 8.835, 2.095], [0.054, 3.026, 7.421], [8.993, 8.678, 5.689], [3.255, 7.895, 7.553], [0.701, 4.272, 2.552], [9.091, 7.893, 9.842], [3.081, 10.765, 6.579], [6.487, 4.048, 1.169], [0.107, 6.475, 0.328], [3.041, 7.154, 0.21], [6.071, 3.164, 9.182], [0.645, 8.214, 9.153], [1.222, 10.007, 3.879], [6.642, 4.02, 4.112], [3.241, 9.607, 9.448], [7.556, 6.928, 4.342], [6.523, 7.678, 6.852], [9.223, 3.93, 5.599], [4.768, 1.813, 1.629], [7.218, 9.079, 8.957], [9.577, 10.804, 3.935], [5.696, 10.036, 6.044], [9.869, 0.917, 0.637], [5.321, 0.42, 8.262], [8.446, 0.315, 7.939], [9.007, 5.484, 8.07], [2.751, 3.083, 3.398], [8.141, 2.817, 7.615], [0.128, 2.113, 4.709], [6.854, 9.466, 3.581], [4.714, 7.683, 4.593], [3.374, 3.996, 0.87], [1.543, 5.73, 7.242], [2.445, 6.867, 3.39], [7.896, 7.419, 1.357], [0.264, 4.956, 9.168], [0.446, 0.32, 9.606], [8.91, 3.707, 9.972], [0.891, 4.515, 5.228], [2.198, 1.552, 0.079], [3.935, 5.338, 9.107], [5.074, 5.99, 2.276], [9.154, 2.739, 3.016], [4.784, 10.574, 0.242], [9.757, 5.615, 3.659], [7.35, 1.19, 10.187], [7.535, 9.74, 0.47], [3.687, 4.913, 5.607], [5.334, 7.951, 10.477]], "Ta": [[10.474, 3.765, 3.969], [6.397, 8.339, 5.054], [7.603, 4.506, 8.872], [10.843, 9.523, 4.997], [7.24, 8.053, 10.652], [6.948, 1.424, 8.371], [7.31, 3.471, 5.749], [4.595, 0.646, 6.058], [0.671, 0.208, 0.553], [3.574, 9.045, 0.246], [1.892, 3.025, 1.516], [10.843, 4.958, 7.165]], "Y": [[5.493, 10.853, 2.316], [4.362, 3.916, 7.54], [2.689, 6.921, 5.704], [4.905, 3.666, 2.68], [8.694, 9.449, 2.331], [4.864, 5.649, 11.002], [5.098, 9.049, 8.165], [2.107, 6.511, 9.221], [2.001, 0.926, 4.269], [1.208, 2.571, 9.24], [0.538, 6.545, 2.486], [8.231, 2.624, 0.89], [8.576, 7.687, 7.612], [9.797, 1.522, 6.502], [1.635, 9.623, 7.835], [8.961, 10.616, 10.001], [7.648, 5.541, 2.421], [4.408, 1.588, 10.485]]}}, "structure_relaxed_by_dft": {"cubic_cell_side_angstrom": 10.982, "positions_angstrom": {"Al": [[10.316, 4.779, 10.792], [8.512, 1.177, 3.637], [9.285, 7.037, 4.7], [2.52, 3.746, 5.067], [4.1, 7.279, 2.927], [10.65, 7.966, 10.535]], "O": [[6.605, 4.738, 7.032], [3.228, 2.553, 8.785], [5.816, 2.248, 6.531], [7.923, 1.649, 5.211], [10.428, 9.415, 0.568], [4.374, 0.595, 4.195], [0.569, 3.496, 0.21], [0.946, 8.332, 5.987], [9.199, 4.686, 1.186], [0.114, 10.765, 6.424], [3.129, 2.292, 5.901], [1.939, 9.781, 0.897], [7.471, 0.829, 2.311], [10.044, 6.428, 6.169], [6.969, 5.993, 9.888], [1.122, 1.282, 2.188], [10.214, 8.087, 3.509], [4.312, 8.807, 2.086], [0.069, 3.014, 7.398], [8.971, 8.663, 5.675], [3.247, 7.893, 7.545], [0.725, 4.276, 2.546], [9.06, 7.907, 9.828], [3.041, 10.744, 6.516], [6.464, 4.023, 1.153], [0.097, 6.446, 0.305], [3.018, 7.128, 0.215], [6.061, 3.169, 9.16], [0.612, 8.185, 9.108], [1.222, 9.978, 3.852], [6.633, 4.007, 4.098], [3.217, 9.604, 9.425], [7.539, 6.903, 4.338], [6.522, 7.675, 6.855], [9.225, 3.931, 5.601], [4.686, 1.801, 1.62], [7.197, 9.086, 8.954], [9.553, 10.787, 3.937], [5.682, 10.029, 6.027], [9.826, 0.875, 0.669], [5.285, 0.429, 8.225], [8.429, 0.313, 7.915], [9.015, 5.476, 8.085], [2.741, 3.072, 3.402], [8.134, 2.819, 7.61], [0.142, 2.113, 4.69], [6.854, 9.448, 3.565], [4.715, 7.68, 4.59], [3.367, 4.007, 0.867], [1.557, 5.721, 7.224], [2.452, 6.846, 3.386], [7.893, 7.407, 1.359], [0.276, 4.921, 9.154], [0.411, 0.317, 9.585], [8.917, 3.686, 9.96], [0.887, 4.505, 5.225], [2.184, 1.537, 0.068], [3.939, 5.348, 9.084], [5.084, 5.977, 2.278], [9.145, 2.726, 3.013], [4.784, 10.546, 0.226], [9.748, 5.612, 3.652], [7.318, 1.185, 10.161], [7.51, 9.732, 0.488], [3.693, 4.909, 5.582], [5.303, 7.938, 10.443]], "Ta": [[10.46, 3.772, 3.94], [6.4, 8.345, 5.055], [7.592, 4.494, 8.871], [10.819, 9.497, 4.98], [7.213, 8.041, 10.642], [6.931, 1.42, 8.34], [7.313, 3.482, 5.74], [4.569, 0.672, 6.056], [0.661, 0.191, 0.555], [3.567, 9.016, 0.24], [1.904, 3.001, 1.514], [10.83, 4.945, 7.152]], "Y": [[5.482, 10.834, 2.297], [4.36, 3.932, 7.528], [2.692, 6.918, 5.692], [4.895, 3.647, 2.68], [8.696, 9.439, 2.315], [4.854, 5.618, 0.01], [5.086, 9.035, 8.153], [2.099, 6.497, 9.202], [1.996, 0.91, 4.279], [1.19, 2.575, 9.23], [0.557, 6.548, 2.457], [8.209, 2.602, 0.894], [8.569, 7.662, 7.605], [9.79, 1.521, 6.483], [1.628, 9.604, 7.813], [8.937, 10.583, 9.974], [7.621, 5.53, 2.42], [4.396, 1.576, 10.44]]}}, "run_times": ["melt and quench on the learned potential PET-MAD-S 1.6 (with VASP's single points, to correct its pressure), 6 runs (97 to 102 atoms): 6,660 to 12,443 s each on 4 vCPUs (AMD EPYC).", "r²SCAN+rVV10 relaxation in VASP, 6 runs (97 to 102 atoms): 446 to 1,040 s each on 16 vCPUs (AMD EPYC, Intel Xeon).", "r²SCAN response to a field in VASP, 4 runs (97 to 102 atoms): 1,659 to 3,430 s each on 16 vCPUs (AMD EPYC).", "r²SCAN+rVV10 force constants in VASP, 4 runs (97 to 102 atoms): 491 to 987 s each on 16 vCPUs (AMD EPYC).", "r²SCAN+rVV10 elastic constants in VASP, 6 runs (97 to 102 atoms): 1,008 to 1,594 s each on 16 vCPUs (AMD EPYC, Intel Xeon).", "HSE06 levels in VASP, 4 runs (97 to 102 atoms): 348 to 423 s each on 16 vCPUs (AMD EPYC).", "r²SCAN optical spectrum in VASP, 4 runs (97 to 102 atoms): 720 to 1,250 s each on 16 vCPUs (AMD EPYC)."]}